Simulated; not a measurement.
{"film": "amorphous In–Ga oxide (In:Ga = 1:1)", "defect": "two H in an oxygen vacancy", "method": "Plane-wave PAW DFT in VASP 6.6.1, with the potentials In_d, Ga_d_GW, Zn, O and H, at 450 eV, in a periodic amorphous cell of about 72 metal atoms, made self-consistent at the one k-point (¼, ¼, ¼). Each run begins with a rough one in PBEsol, which in a charged cell gives a BRMIX warning, as it starts from neutral atoms. Every run is a single point at a structure that r²SCAN relaxed in our DFT code, in a cell that a learned potential had quenched. A defect's structure is a minimum from a search about one site. It needn't be the lowest there, nor its charge the stable one. The cell has one defect for about 100 O, and a uniform background cancels any charge. Its O are matched to the perfect film's by the least movement, which also names any vacant site, and a distance from the defect is from the nearest of that site and its H. r²SCAN and LAK are meta-GGAs, and HSE06 is a screened hybrid. A shift is a core electron's binding energy, as XPS sees it, less its element's mean in the perfect cell. An initial-state shift has no hole, and is that of the depth of r²SCAN's 1s level, for the metals too. A shift with the hole comes from the cost in total energy of taking an electron from one atom's O 1s, In 3d, Ga 2p or Zn 2p shell and out of the cell, while the valence electrons relax, without spin, and the atoms and the other core electrons are held. That cost less the 1s level's depth is set against its mean over eight O, or two atoms of that metal, drawn at random from the perfect cell, and the difference is added to the initial-state shift. A defect's cell is aligned with the perfect one on the levels of the half of the atoms that lie furthest from the defect. The atoms described are any hydroxyl's O, the nearest metal to any H on metal and, where electrons are trapped, the nearby metal or pair of metals whose spheres gain most s electrons in r²SCAN. Beside an H, those must also match the metals that hold the electrons in our DFT code. If that leaves no O or no metal, the most changed one is added, which is that within 4 Å whose 1s level the defect moves most, up or down. In, Ga and Zn count as bonded to O within 2.65, 2.35 and 2.5 Å, and to H within 2.45, 2.2 and 2.25, and H to O within 1.3.", "film's_making": "The film is modelled by 8 cubic, periodic and stoichiometric cells of 180 atoms, with no surface and no hydrogen of their own. A learned potential cooled each from a melt, at 10 K/ps from 1,900 to 700 K, at no pressure. r²SCAN relaxed the cells to zero pressure, though a cube keeps a shear stress of about 1 GPa, and aged them: it put a vacancy (neutral, and +2) or a proton at each O, or a hydride beside each metal atom, relaxed, undid that and relaxed again, and kept any form that was over 0.04 eV lower with no O–O or metal–metal bond. A wider search can still find lower ones. A sputtered or ALD film isn't made so, and its structure may differ.", "known_errors": "An initial-state shift can have the wrong sign beside a defect: in our first 450 or so defects, r²SCAN's hole added 0.4 to 1.0 eV at a hydroxyl, and took 0.3 to 1.0 eV from a metal with trapped electrons, 0.2 ± 0.1 from a hydride's metal and 0.1 ± 0.2 from an O beside a vacancy. Beside a charged defect that was alone, with no free carriers, the shifts would be roughly 0.2 eV higher for each positive charge and lower for each negative one, which can be 100% of them, and that isn't added. The few drawn atoms leave the zero of the shifts with a hole unsure by about 0.04 eV, or 8% of a shift of 0.5 eV. In five defects' cells, a cutoff of 600 eV or four k-points moved r²SCAN's shifts by at most 0.01 eV, or 2% of their mean size. Between gases, such shifts were within about 5% of those of PySCF with all electrons, though each metal had only two or three gases. No larger cell was tried, and no second code has repeated a film.", "lab_check": "Against hydroxyls' measured O 1s shifts in eight crystalline hydroxides and oxyhydroxides, r²SCAN's were 14% (0.16 eV) off on average, mostly too small, which passes our bar of 25%. LAK's and HSE06's were 12% off. In amorphous InGaZnO₄, ZnGa₂O₄ and ZnAl₂O₄, seven separations of O 1s from a metal's line, less the same in that metal's own oxide, were 92% (0.23 eV) off in r²SCAN, which misses that bar, though the sources themselves scatter by 0.1 to 0.3 eV. The shifts of metal–metal bonds in GaSe and InSe had the right sign and were 33% too small, but are too few for a test. No shift at a vacancy or a hydride was checked.", "series": "XPS shifts: pairs of H in oxygen vacancies in amorphous In–Ga oxide (In:Ga = 1:1)", "cell": {"name": "cell 6, site 79", "atoms_with_no_defect": "In36 Ga36 O108", "side_Å": 13.23, "film's_density_g/cm³": 6.02}, "charge": "0", "hydrogen_is": "two H on metals", "metals_about_the_vacant_site_in_the_perfect_film": "In3Ga", "atoms_within_4_Å_of_the_defect_or_described_below,_by_their_numbers_in_this_cell,_xyz_in_Å": "the vacant site: -1.62 0.67 -0.01; H 179: 0.00 0.00 0.00; H 180: -2.11 0.99 -0.47; In 29: -3.47 2.15 -0.65; In 8: -0.03 1.65 0.93; In 15: -1.13 -0.43 -1.52; O 117: -1.13 0.45 2.21; Ga 62: -1.69 -1.19 1.48; O 116: -2.35 -1.75 -0.25; O 95: 0.28 -2.03 -1.60; O 119: -2.15 3.20 -2.01; O 137: 0.85 2.37 -0.94; O 166: 2.52 -0.10 -1.12; O 168: -4.52 0.97 0.89; O 158: -2.45 -0.20 -3.08; O 163: -0.33 -2.40 1.72; Ga 55: 1.58 -1.04 -2.38; O 129: -0.87 3.58 0.89; O 165: 0.30 0.19 -3.13; Ga 56: 2.58 1.80 -1.07; In 6: 0.72 -3.30 0.01; O 153: -5.07 1.73 -1.94; O 74: 1.58 2.11 2.15; O 150: -3.28 -1.13 2.36; O 122: -3.88 4.01 0.13; O 88: 2.49 -2.37 1.11; In 28: -0.40 4.15 -1.21; In 4: 1.50 -1.98 2.85; In 35: -4.87 -1.19 0.99; O 111: -5.38 -0.98 -1.07; In 33: -4.16 -1.35 -2.78", "atoms": [{"line": "O 1s of atom 88", "is": "the most changed O within 4 Å", "neighbours_(and_how_many_O_each_metal_has)": "In at 2.05 Å (4 O), In at 2.28 Å (6 O), In at 2.29 Å (6 O), In at 2.56 Å (7 O)", "from_the_defect_Å": 3.61, "in_the_perfect_film": "In at 2.05 Å (4 O), In at 2.19 Å (5 O), In at 2.22 Å (6 O)", "moved_from_there_Å": 0.18, "initial-state_shift_in_r²SCAN_eV": 0.0, "of_which_the_change_from_the_perfect_film_eV": 0.43, "shift_with_the_hole_eV": {"r²SCAN": -0.42, "LAK": -0.43, "HSE06": -0.43}}, {"line": "In 3d of atom 8", "is": "the nearest metal to an H on metal", "neighbours": "O at 2.07, 2.07, 2.10 and 2.19 Å; H at 1.90 Å; nearest metal Ga at 3.29 Å", "from_the_defect_Å": 1.9, "in_the_perfect_film": "O at 2.07, 2.08, 2.08, 2.17 and 2.17 Å; nearest metal Ga at 3.08 Å", "moved_from_there_Å": 0.22, "initial-state_shift_in_r²SCAN_eV": 0.26, "of_which_the_change_from_the_perfect_film_eV": 0.17, "shift_with_the_hole_eV": {"r²SCAN": 0.08, "LAK": 0.07, "HSE06": 0.1}}, {"line": "In 3d of atom 29", "is": "the nearest metal to an H on metal", "neighbours": "O at 2.06, 2.10, 2.16 and 2.21 Å; H at 1.80 Å; nearest metal Ga at 3.14 Å", "from_the_defect_Å": 1.8, "in_the_perfect_film": "O at 2.08, 2.10, 2.11, 2.14 and 2.33 Å; nearest metal Ga at 3.16 Å", "moved_from_there_Å": 0.12, "initial-state_shift_in_r²SCAN_eV": 0.01, "of_which_the_change_from_the_perfect_film_eV": -0.17, "shift_with_the_hole_eV": {"r²SCAN": -0.19, "LAK": -0.2, "HSE06": -0.2}}], "other_atoms_within_4_Å": {"columns": "the atom (and its neighbours), its distance from the defect in Å, its initial-state shift in r²SCAN, and the change in that from the perfect film, in eV", "rows": ["In 15 (4 O and 2 H, was 5 O) 1.94 0.35 0.11", "O 117 (In2Ga) 2.29 0.12 0.25", "Ga 62 (4 O, was 5 O) 2.38 0.25 0.20", "O 116 (InGa2, was In2Ga2) 2.54 0.53 0.22", "O 95 (In2Ga) 2.60 -0.14 -0.25", "O 119 (In2Ga) 2.69 -0.13 -0.27", "O 137 (In2Ga) 2.69 0.21 0.02", "O 166 (InGa2) 2.76 0.00 -0.05", "O 168 (In2Ga, was In2Ga2) 2.78 0.02 -0.12", "O 158 (In3) 2.88 0.00 -0.18", "O 163 (In3Ga, was In2Ga) 2.97 0.28 0.31", "Ga 55 (4 O) 3.04 -0.12 -0.08", "O 129 (In2Ga) 3.14 0.08 0.03", "O 165 (In3Ga) 3.15 0.31 -0.04", "Ga 56 (4 O) 3.32 0.20 0.06", "In 6 (6 O) 3.38 -0.28 0.25", "O 153 (InGa3) 3.38 -0.17 0.08", "O 74 (InGa2) 3.40 0.37 0.08", "O 150 (In2Ga) 3.41 -0.32 -0.15", "O 122 (InGa2) 3.56 -0.15 0.10", "In 28 (6 O) 3.66 -0.07 -0.05", "In 4 (4 O) 3.78 0.39 0.33", "In 35 (5 O, was 6 O) 3.81 0.24 0.03", "O 111 (In2Ga2) 3.87 0.64 0.05", "In 33 (5 O) 3.88 0.13 0.06"]}, "initial-state_shifts_in_r²SCAN_of_the_cell's_107_O": {"mean_change_from_the_perfect_film_of_the_17_within_4_Å_eV": 0.03, "greatest_eV": {"here": 1.11, "at_the_same_sites_in_the_perfect_film": 1.14}, "number_over_+0.8_eV": {"here": 1, "at_the_same_sites_in_the_perfect_film": 1}}, "mean_seconds_for_one_hole_on_16_vCPUs,_with_the_last_two_starting_from_r²SCAN's_orbitals": {"the start in PBEsol": 277, "r²SCAN": 421, "LAK": 519, "HSE06": 3060}, "run_times": ["r²SCAN ground state, with core levels and field gradients, in VASP, 2 runs (180 to 181 atoms): 466 to 664 s each on 16 vCPUs (AMD EPYC, Intel Xeon).", "single points with a core hole in r²SCAN, then LAK, then HSE06, in VASP, 3 runs (181 atoms): 3,751 to 5,095 s each on 16 vCPUs (AMD EPYC).", "LAK ground state, with core levels and field gradients, in VASP (181 atoms): 1,102 s on 16 vCPUs (AMD EPYC).", "HSE06 ground state, with core levels and field gradients, in VASP (181 atoms): 2,464 s on 16 vCPUs (AMD EPYC)."]}